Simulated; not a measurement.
{"formula": "AgSnO(PO4)", "space_group": "C2/c", "property": "point defect", "of": {"defect": "Dy on Ag's site"}, "method": {"name": "HSE06 supercell at one k-point, with the atoms held where r²SCAN left them after a search in PBEsol, and corrected for its size, with the 4f electrons of Dy held in the core, as many as Dy³⁺ has", "program": "VASP 6.6.1, with our DFT code for the band gap and the permittivities, and pydefect 0.10.1 for the correction", "known_error": "This sort of defect wasn't checked systematically, but donors' levels deeper than 0.1 eV were 0.3 eV from measured ones on average, and anion vacancies' 0.5 eV; any level at which the 4f shell of Dy gains or loses an electron is missing, and so is any charge that needs one."}, "notes": ["Charges from +2 to 0 were calculated, in a supercell of 80 atoms whose images lie 10.3 Å apart. There, at one mean-value k-point, away from Γ, VASP relaxed ten defect structures with PBEsol, and then, with r²SCAN, the best at each charge that the defect held. A relaxation stops, often at its first step in the second functional, once it is predicted to gain under 4 meV more in the first or 8 meV in the second, and that gain is counted. One that runs out of steps may have up to 50 meV left. The size correction (after Kumagai and Oba) uses a static permittivity of 8.1 to 11.5 by axis.", "The 4f electrons of Dy are held in the core, so any band edge, level or trapping that they would bring is left out.", "Only the nearest neighbours are listed, so longer bonds may be left out.", "The remaining notes are on the crystal's structure and ground state.", "r²SCAN puts Cu's and Ag's filled d levels too high, so such a compound's gap is typically 0.8 to 1.5 eV too narrow, and can close."], "caution": "Some of these results are doubtful; see the notes after them.", "structure": {"cell": {"a": 6.944, "b": 8.795, "c": 7.253, "beta": 116.1}, "sites": [["Ag", "4e", 0, 0.3363, 0.25], ["Sn", "4a", 0, 0, 0], ["P", "4e", 0, 0.6818, 0.25], ["O", "4e", 0, 0.0827, 0.25], ["O", "8f", 0.0905, 0.2173, 0.6317], ["O", "8f", 0.1779, 0.4233, 0.9006]], "relaxed_in": "r²SCAN", "starting_structure": "a calculated one from the Alexandria database"}, "values": {"host_band_gap_eV": 3.19, "stable_charges": null, "transition_levels": [{"charges": "+2/+1", "above_valence_band_eV": null, "below_conduction_band_eV": null}, {"charges": "+1/0", "above_valence_band_eV": null, "below_conduction_band_eV": null}]}, "ground_state": {"method": "r²SCAN", "program": "our DFT code", "energy_above_hull_meV_per_atom": 30, "magnetic_order": "none"}, "notes_on_the_results": {"notes": ["VASP then ran HSE06 on two of the defect's structures and on the perfect cell, with the atoms held. Those are the states that were stable in r²SCAN or might become so, and the hybrid hasn't tested any other charge. The valence-band top is the perfect cell's highest level, moved by r²SCAN's step from its k-point to the true top, and the gap of 3.2 eV is HSE06's by our DFT code. These values leave out spin–orbit coupling, which narrows the ground state's gap by 0.06 eV.", "As the Fermi level rises through the gap, the defect's charge seems to go from +2 to +1, then 0. (+2/+1) isn't settled: at a charge of +1, the study in r²SCAN, with self-interaction taken out, traps its electron, and the hybrid binds it less than that study does, and by under 0.6 eV if at all, on a structure from that study. (+1/0) isn't settled: at a charge of +1, the study in r²SCAN, with self-interaction taken out, traps its electron, and the hybrid binds it less than that study does, and by under 0.6 eV if at all, on a structure from that study. It isn't known whether the defect can turn negative.", "Counting from the valence-band top, the study from r²SCAN's energies, in the same gap, has (+2/+1) at 2.78 eV; (+1/0) not settled. That study's energy at a charge of +1 isn't plain r²SCAN's, whose self-interaction tends to spread a carrier. The trapped electron's energy is taken from its orbital, as calculated in the same structure without that carrier. Not all of that study's levels are settled.", "At a charge of +2, it has 7 O at 2.18 to 2.42 Å, where Ag had 5 O at 2.23 to 2.63 Å.", "With self-interaction taken out, the study in r²SCAN traps an electron 0.42 eV from the conduction-band bottom, at a charge of +1. Methods can differ by half an eV or more on such a carrier, even on one structure.", "These further numbers aren't settled. A state at a charge of +1 isn't counted, since a carrier is bound less than in r²SCAN with its self-interaction taken out. If it is counted, then by HSE06's own states, at +2 and +1, (+2/+1) lies 0.07 eV inside the conduction band. The energy of so spread an electron depends on the cell. At its one k-point, the perfect crystal's lowest empty level lies 0.51 eV above the conduction-band bottom, and the electron gains up to 0.13 eV by exchange with itself.", "HSE06 often makes so wide a gap too narrow, by a few tenths of an eV or, in the widest, by over 2 eV, so levels may lie further from one edge or both than is given, and one just inside the true gap may be missed."]}, "run_times": {"this_property": ["Our DFT code, r²SCAN single point (16 atoms, 48 k-points): 16 s on 4 vCPUs (Intel Xeon).", "Our DFT code, HSE06 single point with band energies (16 atoms, 48 k-points, bands at 2 k-points): 29 s on 16 vCPUs (AMD EPYC).", "Our DFT code, r²SCAN single point with band energies (16 atoms, 100 k-points, bands at 4 k-points): 20 s on 4 vCPUs (Intel Xeon).", "Our DFT code, r²SCAN DFPT Γ-point phonons, permittivity and Born charges with their ground state (16 atoms, 84 k-points, further k-points of its own for the field's response): 1.9 min on 16 vCPUs (Intel Xeon).", "pydefect, finite-size charge corrections, 11 runs: 2 to 4 s each on 4 vCPUs, summing to 27 s.", "Its runs, timed or not, include those on the perfect crystal, and the semilocal search for the defect's structures."]}}